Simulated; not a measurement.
{"formula": "InIBr4", "space_group": "C2/c", "property": "one free layer's structure and bands, and the energy to peel it off the crystal", "method": {"name": "r²SCAN+rVV10, with HSE06 for the gap that is marked so", "program": "dft", "known_error": "In our tests its exfoliation energies lay within the wide scatter of measurements for three crystals and 35% under the one measurement for a fourth, the gaps of 11 monolayers were on average a fifth narrower than tunnelling spectra give on a substrate (which itself narrows them), and the ionisation energies of three dichalcogenides were within 0.15 eV of the usual values on a substrate, so that with the narrow gaps their affinities came out 0.4 to 0.6 eV too large, while wide-gap BN's ionisation energy was 1.5 eV too small. Those tests were all without HSE06."}, "notes": ["Here k is in the reciprocal vectors of the layer's cell.", "The layer's other figures leave out spin–orbit coupling.", "The shortest contact between the crystal's layers is Br–Br.", "The layer was relaxed with about 14 Å of vacuum between its images, keeping its symmetry, and wasn't tested for distortions or unstable vibrations. Its cell is converged to about 0.3% by its stress, with any steps made between relaxations in fixed cells.", "The space group and the ground state are the bulk crystal's, as are the sizes of the errors in the later notes, though their warnings about the method hold for the layer too.", "The remaining notes are on the crystal's structure and ground state.", "The gap of a halide in r²SCAN+rVV10 is typically 25 to 35% too narrow, by our tests.", "With spin–orbit coupling a gap in r²SCAN+rVV10 is usually too narrow, so it needn't be nearer the real one than the gap without."], "caution": "Some of these results are doubtful; see the notes after them.", "structure": {"free_layer": {"layer_group_in_its_standard_setting": "p112/a", "cell": {"a": 6.686, "b": 7.91, "gamma": 95.7}, "columns": ["element", "x", "y", "height_Å"], "atoms": [["In", 0.75, 0.0, -0.963], ["In", 0.25, 0.0, 0.963], ["I", 0.75, 0.5, -2.834], ["I", 0.25, 0.5, 2.834], ["Br", 0.5856, 0.1731, -2.942], ["Br", 0.9144, 0.8268, -2.942], ["Br", 0.0952, 0.2024, -0.874], ["Br", 0.4048, 0.7976, -0.874], ["Br", 0.5952, 0.2024, 0.874], ["Br", 0.9048, 0.7976, 0.874], ["Br", 0.0856, 0.1731, 2.942], ["Br", 0.4144, 0.8268, 2.942]], "relaxed_in": "r²SCAN+rVV10"}, "bulk_crystal": {"cell": {"a": 8.067, "b": 17.681, "c": 6.705, "beta": 97.66}, "sites": [["In", "4e", 0, 0.0524, 0.25], ["I", "4e", 0, 0.6559, 0.25], ["Br", "8f", 0.1718, 0.165, 0.1002], ["Br", "8f", 0.199, 0.0507, 0.6044]], "relaxed_in": "r²SCAN+rVV10", "starting_structure": "a calculated one from the Alexandria database"}}, "values": {"exfoliation_energy_meV_per_Å2": 7.3, "exfoliation_energy_meV_per_atom": 33, "exfoliation_energy_from_a_better_stacking_meV_per_Å2": 12.1, "layer_band_gap_eV": 2.32, "layer_gap_is_direct": false, "layer_least_direct_gap_eV": 2.51, "layer_valence_top_at": "a point near k = (0.17, 0.03)", "layer_conduction_bottom_at": "k = (0, 0.5)", "layer_band_gap_hse06_eV": 3.03, "layer_band_gap_with_spin_orbit_eV": 2.22, "layer_ionisation_energy_eV": 6.82, "layer_electron_affinity_eV": 4.5, "layer_magnetic_order": "none", "layer_thickness_between_outermost_nuclei_Å": 5.88, "layer_strain_when_freed_percent": {"least": -2.8, "greatest": 1.0}, "layer_spacing_in_the_crystal_Å": 8.84, "shortest_contact_between_layers_Å": 3.59}, "ground_state": {"method": "r²SCAN+rVV10", "program": "dft", "energy_above_hull_meV_per_atom": 56, "magnetic_order": "none"}, "notes_on_the_results": {"notes": ["By an estimate from runs of rigid layers, the crystal would gain 4.8 meV/Å² by sliding its layers to another stacking.", "Where the edges lie is less sure than the gap, since other valleys may come close.", "In HSE06, by the DFT code, at the same positions and without spin–orbit coupling, the layer's gap is 3.03 eV, indirect by 0.19 eV. The crystal's gap in HSE06 is 2.97 eV.", "In the DFT code's r²SCAN+rVV10, the layer's gap is 2.22 eV with spin–orbit coupling and 2.32 eV without."]}, "run_times": {"this_property": ["r²SCAN+rVV10 single point, 8 runs (12 atoms): from 9 s (36 k-points) to 33 s (12 k-points, cell with vacuum) on 4 vCPUs, summing to 2.6 min.", "r²SCAN+rVV10 single point, 2 runs (12 atoms, 36 k-points): 6 s each on 16 vCPUs (AMD EPYC).", "r²SCAN+rVV10 relaxation in a fixed cell, 8 runs (12 atoms, 12 k-points, cell with vacuum): from 8 s (4 steps) to 18 s (5 steps) on 16 vCPUs, summing to 87 s.", "r²SCAN+rVV10 single point with band energies, 6 runs (12 atoms, 12 k-points, cell with vacuum): from 8 s (bands at 17 k-points) to 18 s (bands at 45 k-points) on 16 vCPUs, summing to 86 s.", "HSE06 single point with band energies (12 atoms, 6 k-points, bands at 2 k-points, cell with vacuum): 21 s on 32 vCPUs (Intel Xeon).", "HSE06 single point with band energies (12 atoms, 24 k-points, bands at 5 k-points): 21 s on 16 vCPUs (AMD EPYC).", "r²SCAN+rVV10+SOC single point with band energies (12 atoms, 9 k-points, bands at 13 k-points, cell with vacuum): 18 s on 16 vCPUs (AMD EPYC).", "Together these used 81 vCPU-minutes."]}}